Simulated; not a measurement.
{"material": "amorphous SiO₂/largely crystalline HfO₂ with an oxide layer of 50% Al and 50% Ba", "family": "dipole layers between amorphous silica and largely crystalline hafnia", "design": {"dopant": "Ba", "codopant": "Al", "share": 50}, "added_cations_1e14_per_cm2": {"Al": 3.63, "Ba": 3.63}, "method": "Learned potentials made this structure. NEP89 quenched the two films, and PET-MAD relaxed them, and then, with every mass set to 25 u, melted the middle of the stack at 5000 K, held it at 3200 K for 4.5 ps, cooled it to 1400 K in 9 ps and then to 100 K, and relaxed it. r²SCAN at 500 eV (PAW, Γ point, dipole correction) then relaxed it for up to 12 steps, towards 0.12 eV/Å. Atoms tagged 0 stayed where the potentials put them, and those tagged 2 moved as one body. The undoped stacks' and crystalline oxides' values were calculated beforehand in the DFT code, with the same PAW files. A threshold shift is the vacuum step of a blank, which is the same stack with a layer of HfO₂, less this stack's.", "check_against_measurements": "This method missed its check: for six elements, differences between mean shifts were 0.32 V off, where 0.25 was allowed and predicting no change gives 0.44. That supports a large change's direction, and not its size. The other quantities are unchecked. Measured with Al alone, in other stacks: +40 mV for each 10¹⁴/cm² (Suarez-Segovia et al., IEEE Electron Device Letters), and +0.12 V for 0.56 nm of its oxide (Zheng et al., IEEE Transactions on Electron Devices, 2022). No measured shift was compared for Ba.", "limits": "There is no silicon channel, gate metal or fixed charge, and the layer was put at the interface by hand. The potentials have no explicit long-range electrostatics. PET-MAD's energies favour large dipoles more than r²SCAN's do, so it probably exaggerates differences between layers. The slab's free faces can set its gap. The melt's height is fixed by an assumed volume for each oxide, which the added thickness mostly repeats.", "note": "This is one small glass. Its step scatters from glass to glass by 0.6 to 1.2 V, depending on the layer, so only the mean of many is a prediction. A state's shares are as the DFT code divides it among the atoms, and another division would give other shares.", "zero_of_the_shifts": "The blank only adds HfO₂ to HfO₂, which should shift nothing, yet its vacuum step lies 0.26 ± 0.05 V from that of the stack with no layer, for an unknown cause. So the zero of these shifts is unsure by about that much, and those from the blank were mostly more negative than the measured ones.", "threshold_shift_of_all_cells_V": {"mean": -0.695, "standard_error": 0.081, "cells": 128, "mean_from_the_stack_with_no_layer": -0.43}, "r2SCAN": {"vacuum_step_hafnia_less_silica_eV": 0.58, "slab_gap_eV": 3.567, "highest_filled_state_shares": {"Si": 0.0, "O": 0.95, "Hf": 0.05, "Al": 0.0, "Ba": 0.0}, "lowest_empty_state_shares": {"Si": 0.24, "O": 0.72, "Hf": 0.0, "Al": 0.01, "Ba": 0.03}, "threshold_shift_V": -2.359, "largest_force_left_eV_per_angstrom": 0.075, "dopants": {"Al": {"effective_coordination_number": 3.94, "oxygen_bond_angstrom": 1.765, "share_of_its_oxygens_on_Si": 0.5, "share_of_its_oxygens_on_Hf": 0.5}, "Ba": {"effective_coordination_number": 5.32, "oxygen_bond_angstrom": 2.698, "share_of_its_oxygens_on_Si": 0.64, "share_of_its_oxygens_on_Hf": 0.55}}, "Si_O_Si_bridges": 41, "oxygens_on_one_Si": 14, "O_O_bonds": 0}, "structure_from_the_learned_potentials": {"cell_angstrom": [10.5, 10.5, 29.0], "elements": "Si O O Si O O O O O O O O O O Si O O O O Si O Si O Si O O O Si O O Si O Si Si O O O O O Si O O Si Si Si Si Si O O O O O O Si Si O O O Si Si Si Si O O O O O O Si Si O O O O O Hf O O Hf Hf O O O Hf Hf O Hf O Hf O O Hf O O O O O O O O O O Hf Hf O Hf O Hf Hf Hf O O Hf O O O O O O O O Hf O O O O O O Hf O O Hf O Hf Hf O Hf O Hf Hf Hf O O O Al O Ba O Al Ba O O Ba O Ba Al O O O O Al O", "tags": "011000001100101101111111010100100110011011101011111001101100001100000110122221121212221222111222221221211121111121112211121121211222111122212122111111111111111111", "positions_angstrom": [[5.218, 5.362, 7.939], [1.928, 7.981, 14.52], [6.333, 2.663, 9.885], [4.324, 3.213, 6.05], [1.137, 1.319, 5.866], [6.629, 0.207, 6.068], [0.399, 10.289, 8.02], [4.559, 6.758, 7.38], [0.727, 1.546, 9.992], [6.454, 5.518, 14.02], [2.836, 3.386, 5.408], [2.194, 7.564, 6.596], [9.875, 6.309, 9.927], [7.838, 1.337, 8.186], [2.026, 2.224, 9.201], [7.916, 4.761, 9.512], [4.456, 1.588, 6.179], [8.924, 9.067, 9.562], [2.53, 4.304, 12.848], [5.871, 5.414, 15.564], [1.792, 5.691, 10.698], [3.994, 10.208, 9.21], [2.975, 0.937, 9.12], [5.279, 9.198, 11.923], [0.028, 6.51, 5.448], [4.264, 8.227, 12.739], [10.154, 7.907, 7.601], [0.607, 8.237, 15.425], [5.563, 3.87, 5.174], [4.366, 4.037, 7.473], [7.641, 4.761, 13.224], [4.326, 9.26, 6.228], [7.028, 4.199, 5.876], [9.399, 5.059, 9.048], [8.682, 8.92, 12.15], [3.38, 8.829, 8.592], [7.637, 2.713, 6.084], [5.418, 5.189, 9.574], [4.328, 9.946, 10.764], [1.472, 2.885, 6.145], [8.727, 2.083, 10.7], [6.77, 4.411, 11.816], [6.611, 4.227, 10.22], [0.607, 7.782, 6.278], [10.193, 2.678, 10.5], [0.201, 0.11, 6.399], [7.85, 9.202, 10.803], [2.549, 3.31, 10.293], [8.776, 5.848, 12.932], [5.838, 10.284, 12.94], [6.437, 8.361, 11.042], [1.792, 2.91, 7.736], [9.182, 0.542, 6.087], [1.786, 4.182, 11.485], [7.5, 1.529, 9.75], [9.522, 5.233, 7.497], [7.177, 0.158, 10.502], [0.993, 8.312, 9.856], [10.381, 8.952, 8.833], [7.81, 1.194, 6.584], [5.103, 0.162, 6.62], [3.623, 8.076, 7.167], [0.283, 3.523, 11.743], [10.245, 3.725, 9.284], [5.194, 0.178, 8.228], [0.514, 9.245, 5.564], [6.644, 5.122, 7.171], [0.252, 3.848, 5.672], [9.777, 5.136, 5.91], [0.692, 6.88, 10.665], [8.025, 3.441, 14.086], [8.309, 4.967, 5.188], [8.99, 4.951, 18.131], [5.346, 8.734, 22.001], [5.347, 6.015, 21.817], [1.849, 7.269, 23.398], [1.848, 6.016, 21.817], [5.8, 2.723, 18.738], [0.006, 8.935, 18.234], [5.344, 2.014, 23.39], [7.087, 5.268, 19.9], [3.594, 0.721, 23.755], [2.895, 2.474, 16.477], [7.095, 9.851, 22.287], [0.096, 4.606, 22.304], [1.843, 3.489, 22.008], [7.142, 9.365, 18.382], [7.093, 3.161, 23.824], [8.843, 2.014, 23.393], [8.846, 3.492, 22.012], [4.45, 6.12, 15.269], [3.715, 3.472, 17.993], [5.727, 7.918, 18.811], [7.095, 8.415, 23.82], [1.839, 0.765, 21.803], [8.85, 6.02, 21.823], [8.843, 0.767, 21.804], [1.848, 8.736, 22.0], [0.208, 9.875, 20.096], [0.094, 3.16, 23.826], [5.344, 0.763, 21.803], [0.446, 7.24, 19.334], [3.596, 4.604, 22.297], [1.575, 0.856, 19.671], [1.952, 10.007, 18.209], [3.944, 8.102, 15.176], [3.597, 8.417, 23.819], [3.81, 8.929, 18.548], [9.145, 6.157, 19.644], [1.865, 5.826, 19.684], [6.925, 10.281, 20.069], [3.64, 4.761, 20.21], [5.347, 7.267, 23.399], [5.056, 5.099, 18.06], [0.319, 7.364, 16.748], [0.168, 1.874, 18.787], [7.093, 0.719, 23.76], [3.599, 5.972, 23.772], [8.878, 10.377, 17.664], [1.218, 0.905, 13.841], [2.142, 4.732, 18.029], [3.597, 9.852, 22.283], [3.319, 2.037, 19.35], [0.14, 4.867, 20.25], [7.097, 5.972, 23.777], [8.104, 2.685, 16.982], [8.847, 8.738, 22.009], [5.81, 3.78, 15.943], [7.069, 4.3, 17.959], [5.346, 3.488, 22.005], [0.104, 5.973, 23.78], [1.843, 2.014, 23.391], [3.657, 10.35, 14.926], [5.132, 6.188, 19.71], [5.198, 1.08, 19.711], [8.59, 7.996, 18.787], [0.098, 9.854, 22.285], [0.091, 0.719, 23.76], [8.849, 7.271, 23.405], [1.88, 0.891, 15.643], [7.096, 4.606, 22.302], [5.759, 8.875, 15.461], [3.594, 3.161, 23.82], [0.101, 8.417, 23.819], [9.509, 1.587, 17.496], [9.785, 8.215, 14.457], [4.395, 5.746, 12.376], [6.677, 1.09, 15.124], [7.115, 2.687, 15.465], [9.131, 0.371, 14.226], [0.605, 9.742, 16.078], [0.026, 1.833, 16.077], [2.009, 9.681, 12.358], [3.36, 7.296, 19.675], [0.379, 4.515, 16.198], [9.401, 7.478, 12.947], [3.647, 10.16, 20.217], [7.029, 5.847, 16.586], [3.25, 8.031, 16.943], [0.448, 7.375, 12.148], [5.47, 10.431, 14.688], [5.268, 10.383, 18.074]]}, "structure_after_r2SCAN": {"cell_angstrom": [10.5, 10.5, 29.0], "elements": "Si O O Si O O O O O O O O O O Si O O O O Si O Si O Si O O O Si O O Si O Si Si O O O O O Si O O Si Si Si Si Si O O O O O O Si Si O O O Si Si Si Si O O O O O O Si Si O O O O O Hf O O Hf Hf O O O Hf Hf O Hf O Hf O O Hf O O O O O O O O O O Hf Hf O Hf O Hf Hf Hf O O Hf O O O O O O O O Hf O O O O O O Hf O O Hf O Hf Hf O Hf O Hf Hf Hf O O O Al O Ba O Al Ba O O Ba O Ba Al O O O O Al O", "tags": "011000001100101101111111010100100110011011101011111001101100001100000110122221121212221222111222221221211121111121112211121121211222111122212122111111111111111111", "positions_angstrom": [[5.218, 5.362, 7.939], [1.802, 8.591, 14.541], [6.425, 2.818, 9.874], [4.324, 3.213, 6.05], [1.137, 1.319, 5.866], [6.629, 0.207, 6.068], [0.399, 10.289, 8.02], [4.559, 6.758, 7.38], [0.76, 1.619, 10.035], [6.361, 6.061, 13.878], [2.836, 3.386, 5.408], [2.194, 7.564, 6.596], [9.983, 6.365, 9.922], [7.838, 1.337, 8.186], [2.047, 2.239, 9.191], [7.934, 4.953, 9.564], [4.456, 1.588, 6.179], [8.911, 9.091, 9.558], [2.856, 4.348, 12.684], [5.734, 6.034, 15.413], [1.894, 5.81, 10.7], [3.988, 10.225, 9.204], [2.941, 0.925, 9.057], [5.309, 9.55, 12.026], [0.028, 6.51, 5.448], [4.234, 8.684, 12.872], [10.154, 7.907, 7.601], [0.482, 8.708, 15.486], [5.563, 3.87, 5.174], [4.366, 4.037, 7.473], [7.535, 5.192, 13.174], [4.326, 9.26, 6.228], [7.028, 4.199, 5.876], [9.427, 5.14, 9.064], [8.831, 9.223, 12.137], [3.38, 8.829, 8.592], [7.637, 2.713, 6.084], [5.406, 5.278, 9.558], [4.376, 10.101, 10.75], [1.472, 2.885, 6.145], [8.788, 2.203, 10.722], [6.68, 4.664, 11.823], [6.622, 4.387, 10.247], [0.607, 7.782, 6.278], [10.263, 2.792, 10.538], [0.201, 0.11, 6.399], [7.9, 9.369, 10.844], [2.621, 3.368, 10.191], [8.703, 6.198, 12.771], [5.847, 10.706, 12.981], [6.477, 8.6, 11.254], [1.792, 2.91, 7.736], [9.182, 0.542, 6.087], [1.964, 4.265, 11.42], [7.565, 1.662, 9.75], [9.522, 5.233, 7.497], [7.214, 0.298, 10.492], [1.017, 8.385, 9.853], [10.381, 8.952, 8.833], [7.81, 1.194, 6.584], [5.103, 0.162, 6.62], [3.623, 8.076, 7.167], [0.44, 3.664, 11.714], [10.24, 3.782, 9.28], [5.194, 0.178, 8.228], [0.514, 9.245, 5.564], [6.644, 5.122, 7.171], [0.252, 3.848, 5.672], [9.777, 5.136, 5.91], [0.758, 6.975, 10.705], [7.906, 3.956, 14.127], [8.309, 4.967, 5.188], [8.712, 5.756, 18.099], [5.064, 9.646, 21.859], [5.065, 6.927, 21.674], [1.567, 8.182, 23.256], [1.566, 6.928, 21.674], [5.564, 3.547, 18.63], [-0.33, 9.697, 18.159], [5.062, 2.926, 23.248], [6.786, 6.13, 19.806], [3.312, 1.633, 23.612], [2.631, 3.167, 16.419], [6.813, 10.764, 22.144], [-0.186, 5.519, 22.162], [1.561, 4.401, 21.866], [6.803, 10.188, 18.174], [6.811, 4.074, 23.682], [8.561, 2.926, 23.25], [8.564, 4.405, 21.869], [4.327, 6.748, 15.112], [3.457, 4.305, 17.854], [5.429, 8.774, 18.701], [6.813, 9.328, 23.678], [1.557, 1.678, 21.661], [8.568, 6.932, 21.68], [8.561, 1.679, 21.661], [1.566, 9.648, 21.858], [0.021, 10.754, 19.872], [-0.188, 4.073, 23.683], [5.062, 1.675, 21.66], [0.11, 8.139, 19.384], [3.314, 5.516, 22.154], [1.355, 1.763, 19.504], [1.793, 11.065, 17.872], [3.821, 8.723, 15.184], [3.316, 9.33, 23.677], [3.535, 9.794, 18.421], [8.848, 7.019, 19.563], [1.578, 6.715, 19.535], [6.631, 11.109, 19.89], [3.348, 5.661, 20.07], [5.065, 8.18, 23.257], [4.827, 5.925, 17.923], [0.266, 7.907, 16.863], [-0.085, 2.801, 18.7], [6.811, 1.632, 23.617], [3.317, 6.885, 23.629], [8.599, 11.168, 17.567], [0.966, 1.285, 13.904], [1.901, 5.54, 17.915], [3.315, 10.765, 22.14], [3.081, 2.942, 19.263], [-0.123, 5.74, 20.106], [6.815, 6.885, 23.634], [7.915, 3.45, 16.974], [8.565, 9.651, 21.866], [5.614, 4.432, 15.853], [6.818, 5.096, 17.908], [5.064, 4.4, 21.863], [-0.178, 6.886, 23.638], [1.561, 2.926, 23.249], [3.524, 10.93, 14.83], [4.836, 7.04, 19.576], [4.94, 1.924, 19.582], [8.297, 8.804, 18.574], [-0.184, 10.766, 22.142], [-0.191, 1.632, 23.618], [8.567, 8.183, 23.263], [1.636, 1.497, 15.744], [6.814, 5.519, 22.16], [5.621, 9.552, 15.637], [3.312, 4.074, 23.678], [-0.181, 9.329, 23.676], [9.263, 2.334, 17.47], [9.7, 8.408, 14.511], [4.326, 6.22, 12.288], [6.504, 1.703, 15.155], [6.932, 3.304, 15.488], [8.932, 0.736, 14.334], [0.256, 10.237, 16.049], [-0.189, 2.401, 16.053], [1.951, 10.22, 12.439], [3.069, 8.183, 19.564], [-0.013, 5.158, 16.309], [9.466, 7.755, 12.948], [3.336, 11.037, 20.059], [6.87, 6.527, 16.419], [3.01, 8.729, 16.899], [0.519, 7.491, 12.182], [5.325, 11.034, 14.707], [4.97, 11.249, 17.92]]}, "run_times": ["melt and quench of 2 cells with the learned potential PET-MAD, 64 runs (162 atoms): 2,515 to 5,271 s each on 4 vCPUs (AMD EPYC, Intel Xeon).", "r²SCAN relaxation, 128 runs (162 atoms): 84 to 915 s each on 16 vCPUs (AMD EPYC, Intel Xeon).", "HSE06 single point, 4 runs (162 atoms): 379 to 1,149 s each on 16 vCPUs (AMD EPYC, Intel Xeon)."]}